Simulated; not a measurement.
{"formula": "MgF2", "space_group": "P4_2/mnm", "property": "a dopant's or impurity's charge states, levels and formation energy", "of": {"defect": "Ru on Mg's site"}, "series": ["Guests on Mg's site in MgF2 (P4_2/mnm)", "Ru on Mg's site in different crystals"], "results": {"r²SCAN": {"method": {"name": "r²SCAN supercell at one k-point, searched from several starting structures in PBEsol, corrected for its size, and set against HSE06's band edges", "program": "VASP 6.6.1 for the supercells and the alignment of the band edges, and our DFT code for the host's permittivities, gap in HSE06 and competing phases, with our own scripts for the search, the relaxations and the size correction", "known_error": "As it's run here, against 33 measured levels of 4d and 5d metals on a site (21 in Si or Ge), this method was 0.18 eV off on average, or 14% of the gap (35% at worst), and mostly too high, where guessing mid-gap is 26% off. Any that it didn't find in the gap (5) count as at its edge. That passed our mark. The tests of the method as it's run here weren't blind: the calculation, and our rules for which values count, were refined after results on those cases had been seen, though nothing was fitted to them. Formation energies were checked only for 8 interstitial 3d metals in Si, and were 0.43 eV (16%) from measured ones on average, and mostly too low.", "formation_energies": "They are VASP's, and aren't shifted to our DFT code's, since no repeat in that code gave one. Only one of the host's elements is set by our DFT code's formation energy of the host. VASP's PAW files here are lighter, and on 247 binary compounds such files' formation energies differed from our DFT code's by 2% on average, but by up to 0.6 eV an ion in oxides."}, "values": {"stable_charges": null, "transition_levels": null, "formation_energy_with_fermi_level_at_valence_band_top_eV": null, "formation_energy_with_fermi_level_in_mid_gap_eV": null}}, "HSE06": {"method": {"name": "HSE06 supercell at one k-point, with the atoms relaxed from where r²SCAN left them after a search in PBEsol, and also from where the other hybrid did, and corrected for its size", "program": "Our DFT code, after the semilocal runs in VASP 6.6.1, with our own scripts for the search, the relaxations and the size correction", "known_error": "As it's run here, against 33 measured levels of 4d and 5d metals on a site (21 in Si or Ge), this method was 0.12 eV off on average, or 10% of the gap (32% at worst), and mostly too high, where guessing mid-gap is 26% off. Any that it didn't find in the gap (6) count as at its edge. That passed our mark. The tests of the method as it's run here weren't blind: the calculation, and our rules for which values count, were refined after results on those cases had been seen, though nothing was fitted to them."}, "values": {"stable_charges": null, "transition_levels": null}}, "DD-RSH-CAM": {"method": {"name": "DD-RSH-CAM supercell at one k-point, with the atoms relaxed from where r²SCAN left them after a search in PBEsol, and corrected for its size", "program": "Our DFT code, after the semilocal runs in VASP 6.6.1, with our own scripts for the search, the relaxations and the size correction", "known_error": "As it's run here, against 31 measured levels of 4d and 5d metals on a site (21 in Si or Ge), this method was 0.17 eV off on average, or 13% of the gap (32% at worst), and mostly too high, where guessing mid-gap is 25% off. Any that it didn't find in the gap (6) count as at its edge. That passed our mark. It gave no value for 2 more. The tests of the method as it's run here weren't blind: the calculation, and our rules for which values count, were refined after results on those cases had been seen, though nothing was fitted to them."}, "values": {"stable_charges": null, "transition_levels": null}}}, "agreement": "No functional gave this defect settled charges or levels, so there are none to compare. At a charge of +4 their spins differ, with a net moment of 0 μB in r²SCAN, 0 μB in HSE06 and 4 μB in DD-RSH-CAM.", "explaining_quantities": {"about": "These are for the first supercell, and the charges that came out stable, except those whose energy is only an estimate. Each functional relaxes from the last one's structure, and stops once it's predicted to gain under 8 meV more (16 in r²SCAN, after its first step), so distances may be a few hundredths of an Å off its own minimum, or still the last one's. One k-point can split bonds that should be equal, by as much as 6% for a soft centre in a narrow gap, and so a splitting of that size doesn't show a real distortion. A guest's move off its site may be false too. Orbitals are Kohn–Sham ones at the supercell's one k-point, which misses the band edges, and count from that functional's own valence-band top with no correction for the cell's charge, so they aren't transition levels. The nearest atoms needn't all be bonded.", "host_band_edges_on_r²SCAN's_structure_with_the_mean_potentials_aligned": {"r²SCAN": {"valence_band_top_eV": 0.0, "conduction_band_bottom_eV": 8.05}, "HSE06": {"valence_band_top_eV": -1.13, "conduction_band_bottom_eV": 8.34}}, "r²SCAN": {"moments_and_shares": "within VASP's atomic spheres", "nearest_atoms_of_the_replaced_atom_Å": {"F": [1.98, 1.98, 1.99, 1.99, 1.99, 1.99]}, "by_charge": {"+2": {"is_settled": false, "no_atom_moved_in_this_functional": true, "nearest_atoms_Å": {"F": [1.89, 1.9, 1.95, 1.95, 1.95, 1.95]}, "guest_off_its_site_Å": 0.0, "largest_move_of_a_host_atom_Å": 0.14, "the_cell's_moment_μB": 2, "moment_on_the_guest_μB": 1.63, "highest_filled_orbital": {"eV": 0.9, "percent_on_the_guest": 82}, "lowest_empty_orbital": {"eV": 1.75, "percent_on_the_guest": 81}}, "+1": {"is_settled": false, "nearest_atoms_Å": {"F": [1.99, 2.0, 2.02, 2.03, 2.03, 2.04]}, "guest_off_its_site_Å": 0.01, "largest_move_of_a_host_atom_Å": 0.09, "the_cell's_moment_μB": 1, "moment_on_the_guest_μB": 0.9, "highest_filled_orbital": {"eV": 2.47, "percent_on_the_guest": 85}, "lowest_empty_orbital": {"eV": 3.4, "percent_on_the_guest": 88}}, "0": {"is_settled": false, "nearest_atoms_Å": {"F": [2.08, 2.08, 2.1, 2.1, 2.1, 2.1]}, "guest_off_its_site_Å": 0.01, "largest_move_of_a_host_atom_Å": 0.11, "the_cell's_moment_μB": 0, "highest_filled_orbital": {"eV": 4.63, "percent_on_the_guest": 92}, "lowest_empty_orbital": {"eV": 6.95, "percent_on_the_guest": 84}}, "-1": {"is_settled": false, "nearest_atoms_Å": {"F": [2.23, 2.23, 2.38, 2.38, 2.38, 2.38]}, "guest_off_its_site_Å": 0.0, "largest_move_of_a_host_atom_Å": 0.4, "the_cell's_moment_μB": 3, "moment_on_the_guest_μB": 2.76, "highest_filled_orbital": {"eV": 6.71, "percent_on_the_guest": 95}, "lowest_empty_orbital": {"eV": 7.96, "percent_on_the_guest": 96}}}}, "HSE06": {"moments_and_shares": "Hirshfeld's and Voronoi's, in our DFT code", "nearest_atoms_of_the_replaced_atom_Å": {"F": [1.98, 1.98, 1.99, 1.99, 1.99, 1.99]}, "by_charge": {"+2": {"is_settled": false, "nearest_atoms_Å": {"F": [1.88, 1.88, 1.93, 1.93, 1.93, 1.94]}, "guest_off_its_site_Å": 0.0, "largest_move_of_a_host_atom_Å": 0.14, "the_cell's_moment_μB": 2, "moment_on_the_guest_μB": 1.6, "highest_filled_orbital": {"eV": 0.83, "percent_on_the_guest": 70}, "lowest_empty_orbital": {"eV": 3.7, "percent_on_the_guest": 72}}, "+1": {"is_settled": false, "nearest_atoms_Å": {"F": [1.97, 1.97, 2.0, 2.0, 2.0, 2.0]}, "guest_off_its_site_Å": 0.0, "largest_move_of_a_host_atom_Å": 0.07, "the_cell's_moment_μB": 1, "moment_on_the_guest_μB": 0.87, "highest_filled_orbital": {"eV": 2.64, "percent_on_the_guest": 74}, "lowest_empty_orbital": {"eV": 5.59, "percent_on_the_guest": 79}}, "0": {"is_settled": false, "nearest_atoms_Å": {"F": [2.06, 2.07, 2.08, 2.08, 2.09, 2.09]}, "guest_off_its_site_Å": 0.01, "largest_move_of_a_host_atom_Å": 0.09, "the_cell's_moment_μB": 0, "highest_filled_orbital": {"eV": 4.82, "percent_on_the_guest": 82}, "lowest_empty_orbital": {"eV": 9.16, "percent_on_the_guest": 74}}, "-1": {"is_settled": false, "nearest_atoms_Å": {"F": [2.22, 2.22, 2.35, 2.35, 2.35, 2.35]}, "guest_off_its_site_Å": 0.0, "largest_move_of_a_host_atom_Å": 0.37, "the_cell's_moment_μB": 3, "moment_on_the_guest_μB": 2.68, "highest_filled_orbital": {"eV": 6.98, "percent_on_the_guest": 84}, "lowest_empty_orbital": {"eV": 10.09, "percent_on_the_guest": 6}}}}, "DD-RSH-CAM": {"moments_and_shares": "Hirshfeld's and Voronoi's, in our DFT code", "nearest_atoms_of_the_replaced_atom_Å": {"F": [1.99, 1.99, 1.99, 1.99, 1.99, 1.99]}, "by_charge": {"+4": {"is_settled": false, "nearest_atoms_Å": {"F": [1.82, 1.82, 1.82, 1.82, 1.82, 1.82]}, "guest_off_its_site_Å": 0.01, "largest_move_of_a_host_atom_Å": 0.34, "the_cell's_moment_μB": 4, "moment_on_the_guest_μB": 2.4, "highest_filled_orbital": {"eV": 0.01, "percent_on_the_guest": 0}, "lowest_empty_orbital": {"eV": 7.64, "percent_on_the_guest": 71}}, "+2": {"is_settled": false, "nearest_atoms_Å": {"F": [1.86, 1.86, 1.9, 1.91, 1.91, 1.91]}, "guest_off_its_site_Å": 0.01, "largest_move_of_a_host_atom_Å": 0.15, "the_cell's_moment_μB": 2, "moment_on_the_guest_μB": 1.7, "highest_filled_orbital": {"eV": 1.01, "percent_on_the_guest": 68}, "lowest_empty_orbital": {"eV": 9.16, "percent_on_the_guest": 74}}, "+1": {"is_settled": false, "nearest_atoms_Å": {"F": [1.96, 1.96, 1.98, 1.98, 1.98, 1.98]}, "guest_off_its_site_Å": 0.0, "largest_move_of_a_host_atom_Å": 0.08, "the_cell's_moment_μB": 1, "moment_on_the_guest_μB": 0.9, "highest_filled_orbital": {"eV": 2.76, "percent_on_the_guest": 73}, "lowest_empty_orbital": {"eV": 11.21, "percent_on_the_guest": 79}}, "0": {"is_settled": false, "nearest_atoms_Å": {"F": [2.06, 2.07, 2.07, 2.07, 2.08, 2.08]}, "guest_off_its_site_Å": 0.01, "largest_move_of_a_host_atom_Å": 0.1, "the_cell's_moment_μB": 0, "highest_filled_orbital": {"eV": 5.19, "percent_on_the_guest": 83}, "lowest_empty_orbital": {"eV": 14.83, "percent_on_the_guest": 5}}, "-1": {"is_settled": false, "nearest_atoms_Å": {"F": [2.24, 2.24, 2.35, 2.35, 2.35, 2.35]}, "guest_off_its_site_Å": 0.0, "largest_move_of_a_host_atom_Å": 0.37, "the_cell's_moment_μB": 3, "moment_on_the_guest_μB": 2.73, "highest_filled_orbital": {"eV": 8.0, "percent_on_the_guest": 86}, "lowest_empty_orbital": {"eV": 14.81, "percent_on_the_guest": 6}}, "-3": {"is_settled": false, "nearest_atoms_Å": {"F": [2.26, 2.3, 2.3], "Mg": [2.74, 2.75, 2.87]}, "guest_off_its_site_Å": 1.54, "largest_move_of_a_host_atom_Å": 1.3, "the_cell's_moment_μB": 3, "moment_on_the_guest_μB": 2.69, "highest_filled_orbital": {"eV": 9.23, "percent_on_the_guest": 33}, "lowest_empty_orbital": {"eV": 14.94, "percent_on_the_guest": 22}}, "-4": {"is_settled": false, "nearest_atoms_Å": {"F": [2.39, 2.4, 2.69], "Mg": [2.63, 2.69, 2.74, 2.82, 2.92]}, "guest_off_its_site_Å": 1.79, "largest_move_of_a_host_atom_Å": 1.25, "the_cell's_moment_μB": 2, "moment_on_the_guest_μB": 1.84, "highest_filled_orbital": {"eV": 9.33, "percent_on_the_guest": 36}, "lowest_empty_orbital": {"eV": 14.94, "percent_on_the_guest": 20}}}}}, "structure": {"host": {"relaxed_in": "r²SCAN", "relaxed_by": "our DFT code", "cell": {"a": 4.619, "c": 3.045}, "sites": [["Mg", "2a", 0, 0, 0], ["F", "4f", 0.303, 0.303, 0]], "starting_structure": "a measured one from the Crystallography Open Database"}, "defect_in_r²SCAN": {"supercell_vectors_Å": [[9.239, 0.0, -3.045], [0.0, 4.619, -9.134], [4.619, 9.239, 0.0]], "the_16_nearest_atoms_from_the_guest_by_charge_Å": {"+2, not settled": [["F", 1.34, 1.34, 0.0], ["F", -1.34, -1.34, 0.01], ["F", 0.89, -0.88, -1.49], ["F", 0.89, -0.89, 1.49], ["F", -0.89, 0.89, -1.49], ["F", -0.89, 0.88, 1.49], ["Mg", 0.0, 0.0, -3.17], ["Mg", 0.0, 0.0, 3.18], ["F", 1.38, -3.17, -0.01], ["F", -1.38, 3.17, 0.01], ["F", 3.2, -1.38, -0.01], ["F", -3.2, 1.38, 0.01], ["F", -1.39, -1.38, -3.0], ["F", 1.39, 1.39, 3.0], ["F", 1.4, 1.38, -3.01], ["F", -1.4, -1.38, 3.02]], "+1, not settled": [["F", -1.41, -1.41, 0.01], ["F", 1.42, 1.41, 0.01], ["F", -0.91, 0.91, -1.56], ["F", 0.92, -0.92, -1.56], ["F", -0.91, 0.91, 1.58], ["F", 0.92, -0.92, 1.57], ["Mg", 0.0, 0.0, -3.12], ["Mg", 0.0, -0.01, 3.14], ["F", -1.39, 3.18, 0.01], ["F", 1.39, -3.19, 0.0], ["F", -3.2, 1.39, 0.02], ["F", 3.21, -1.39, 0.0], ["F", -1.39, -1.4, -3.02], ["F", 1.41, 1.39, -3.03], ["F", 1.4, 1.39, 3.04], ["F", -1.4, -1.4, 3.04]], "0, not settled": [["F", -1.47, -1.46, 0.0], ["F", 1.47, 1.47, 0.0], ["F", 0.94, -0.93, 1.63], ["F", 0.95, -0.94, -1.63], ["F", -0.95, 0.95, 1.62], ["F", -0.94, 0.95, -1.63], ["Mg", 0.0, 0.01, 3.08], ["Mg", 0.0, 0.01, -3.08], ["F", 1.4, -3.21, 0.0], ["F", -1.4, 3.22, 0.0], ["F", 3.22, -1.39, 0.0], ["F", -3.22, 1.41, 0.0], ["Mg", 2.33, -2.32, 1.52], ["Mg", 2.33, -2.32, -1.53], ["Mg", -2.33, 2.33, -1.52], ["F", -1.4, -1.4, -3.05]], "-1, not settled": [["F", 1.59, 1.56, -0.01], ["F", -1.59, -1.56, 0.01], ["F", -1.03, 1.02, -1.88], ["F", 1.03, -1.02, 1.89], ["F", 1.04, -1.02, -1.88], ["F", -1.04, 1.02, 1.88], ["Mg", 0.01, 0.0, -3.1], ["Mg", -0.01, 0.0, 3.1], ["F", 1.42, -3.21, 0.0], ["F", -1.42, 3.21, 0.01], ["F", -3.23, 1.41, 0.0], ["F", 3.23, -1.41, 0.0], ["Mg", 2.34, -2.33, 1.54], ["Mg", -2.34, 2.33, -1.54], ["Mg", 2.35, -2.33, -1.55], ["Mg", -2.35, 2.33, 1.55]]}}}, "notes": {"on all the methods": ["Charges from +4 to −4 were calculated, in a supercell of 78 atoms whose images lie 9.7 Å apart. There, at one mean-value k-point, away from Γ, VASP relaxed 44 defect structures with PBEsol, and then, with r²SCAN, the best at each charge that the defect held. A relaxation stops, often at its first step in the second functional, once it is predicted to gain under 4 meV more in the first or 8 meV in the second (16 after its first step), and that gain is counted. One that runs out of steps may have up to 50 meV left. The size correction (after Kumagai and Oba) uses a static permittivity of 4.6 to 5.4 by axis.", "An electron that might trap itself beside it wasn't sought.", "Only the nearest neighbours are listed, so longer bonds may be left out.", "Every value leaves out spin–orbit coupling, which in r²SCAN hardly changes the host's gap.", "The host was relaxed with its symmetry kept. On a coarser k-mesh that both codes took, VASP's gap with the supercell's PAW files differs from our DFT code's in HSE06 by −0.035 eV (−0.4%), and in DD-RSH-CAM by −0.087 eV (−0.6%). The conduction-band bottom is set by our DFT code's gap, so depths below it from VASP's cells would change by as much against VASP's own.", "DD-RSH-CAM's share of exact exchange comes from the electronic permittivity in r²SCAN, and wasn't made self-consistent. Fitted to the screening in the random-phase approximation on r²SCAN's bands, its inverse range is 1.53 Å⁻¹.", "The search can miss a lower structure. In the quickest 59 settled defects of a random sample, twelve further random starting structures at each charge that they held lowered the least energy at some Fermi level by over 0.1 eV in 8, in r²SCAN's first supercell, and by up to 1.3 eV (26% of that gap). This record's search had no such random structures.", "To scale any error here, 0.1 eV is 1.1% of this crystal's gap in HSE06. The tests and other runs of ours that the methods' notes cite mostly used earlier builds of the programs."], "on r²SCAN": ["At a charge of +3, HSE06's search found another spin lower, by up to 0.68 eV. That may not have been run or counted in r²SCAN, so its energy there may be too high, and a level wrong or missing.", "The band edges are HSE06's, by our DFT code, 9.5 eV apart, with the top placed by VASP. Aligned by the mean electrostatic potential, HSE06's valence-band top lies 1.13 eV below r²SCAN's, and its conduction-band bottom 0.29 eV above r²SCAN's, whose gap is 8.05 eV with the supercell's settings. Unless it is said below, a deep level stays put while those edges move, so its depth changes by that edge's shift.", "The defect's levels aren't settled, since at a charge of +4 and +2 a run didn't finish or didn't settle, and at a charge of −3 a rearrangement reached the far half of the cell. Started from the same rearrangement, the perfect supercell gains nothing that matters in PBEsol, so the rearrangement is the defect's own, and reaches too far for this cell.", "The study goes on without counting those runs of the defect, so none of the numbers below is settled. As the Fermi level rises through the gap, the defect's charge goes from +2 to +1, then 0, then −1. (+2/+1) lies 2.23 eV above the valence-band top and 7.24 eV below the conduction-band bottom. (+1/0) lies 4.80 eV above the valence-band top and 4.67 eV below the conduction-band bottom. (0/−1) lies 8.10 eV above the valence-band top and 1.36 eV below the conduction-band bottom.", "At a charge of 0, it has 6 F at 2.08 to 2.10 Å, where Mg had 6 F at 1.99 Å. At a charge of −1, with three unpaired electrons and 94% of the atoms' spin on one Ru, it has 6 F at 2.23 to 2.38 Å, where Mg had 6 F at 1.99 Å. At a charge of +1, with one unpaired electron and 91% of the atoms' spin on one Ru, it has 6 F at 1.99 to 2.04 Å, where Mg had 6 F at 1.99 Å. At a charge of +2, with two unpaired electrons and 83% of the atoms' spin on one Ru, it has 6 F at 1.89 to 1.95 Å, where Mg had 6 F at 1.99 Å.", "Formation energy, not settled: 1.33 eV with the Fermi level in mid-gap (−5.63 eV at the valence-band top and 0.04 eV at the conduction-band bottom), under the conditions of growth that favour the defect most, with chemical potentials, counted from the elements at 0 K, of 0.00 eV for Ru and −6.52 eV for Mg, in equilibrium with elemental Ru and solid MgRuF₆ (structure by analogy). Where the energy is below zero, the defect would form until it had moved the Fermi level.", "At a charge of 0 the defect can capture a hole from the valence-band top, which frees 4.80 eV. Its luminescence isn't settled, since its levels aren't, so these numbers are only for information. The atoms then move, by 1.3 amu^½ Å in mass-weighted distance, and give 1.41 eV to phonons, so the emission peaks at 3.39 eV. Of that relaxation, 0.65 eV is the correction for the cell's size, mostly for the ions' polarisation beyond it. The motion and its forces are only those within the cell. By the forces that set off that motion, the phonons' mean energy is 66 meV, and so the Huang–Rhys factor is 21. That makes the band 0.72 eV wide at half its height in the cold, and 0.78 eV at 300 K. The two states' parabolas cross 2.0 eV up, which is the classical barrier to capture without light. Any error in HSE06's gap passes into these energies.", "At a charge of +4, +2, −3 and −4 at least one starting structure didn't settle, or moved atoms too far out for this cell, and is left out. Where Ru has a partly filled d or f shell, its levels are less sure, since r²SCAN misplaces such a shell.", "These further numbers aren't settled. Another state at a charge of −3 isn't counted, since a rearrangement reached the far half of the cell. If it is counted, then by r²SCAN's own states, at +4, +3, +2, +1, 0, −1, −2, −3 and −4, the uncounted state at a charge of −3 misses being stable by 0.96 eV.", "The chemical potentials rest on energies at 0 K in r²SCAN, by our DFT code, of the elements, the host and any competing phases, each relaxed within its symmetry and searched for lower magnetic states in small cells. Those phases were picked from lists of known and predicted crystals by earlier calculations and learned potentials' estimates, so one may have been missed. Unmeasured cells that seem to be only the host with a little of the guest weren't counted.", "The potentials depend on a compound of which our lists have no measured structure. If it isn't really so stable, the defect would usually cost less."], "on HSE06": ["The defect's levels aren't settled, since at a charge of +4 and +2 a run didn't finish or didn't settle, and at a charge of −3 a rearrangement reached the far half of the cell. Started from the same rearrangement, the perfect supercell gains nothing that matters in PBEsol, so the rearrangement is the defect's own, and reaches too far for this cell. The study goes on without counting those runs of the defect, so none of the numbers below is settled.", "Our DFT code then relaxed the perfect cell and 14 of the defect's structures in HSE06, on the same lattice. The perfect cell's atoms hardly moved. The valence-band top and the gap of 9.47 eV are HSE06's by our DFT code for the crystal's own cell, whose atoms were relaxed likewise, but on a k-mesh and with its symmetry kept. That hardly changed the gap.", "At each structure's end our DFT code searched for a lower electronic state, with the net spin free. The atoms were held in that search, so it can miss a state that is lower only once they have moved. At a charge of +4 it found a state 1.39 eV lower, with a net moment of 4.0 μB, which isn't counted, since a carrier is in a band or a wide orbital there, which gains too much by exchange with itself in so small a cell. At a charge of +3 the state that counts is that search's, with three unpaired electrons, and lies 0.68 eV below the state with one unpaired electron from which the search began, which is part of its gain on relaxing.", "At a charge of +4 the defect was also relaxed from the structure and spin that it has in DD-RSH-CAM, which gave no clearly lower state that it holds tightly. At a charge of −3 the defect was also relaxed from the structure and spin that it has in DD-RSH-CAM, which gave no clearly lower state that it holds tightly.", "As the Fermi level rises through the gap, the defect's charge goes from +2 to +1, then 0, then −1. (+2/+1) lies 2.16 eV above the valence-band top and 7.30 eV below the conduction-band bottom. (+1/0) lies 4.82 eV above the valence-band top and 4.65 eV below the conduction-band bottom. (0/−1) lies 8.13 eV above the valence-band top and 1.33 eV below the conduction-band bottom.", "Counting from the valence-band top, the study from r²SCAN's energies, in the same gap, has (+2/+1) at 2.23 eV; (+1/0) at 4.80 eV; (0/−1) at 8.10 eV.", "At a charge of 0, it has 6 F at 2.06 to 2.09 Å, where Mg had 6 F at 1.99 Å. At a charge of +1, with one unpaired electron and 87% of the atoms' spin on one Ru, it has 6 F at 1.97 to 2.00 Å, where Mg had 6 F at 1.99 Å. At a charge of −1, with three unpaired electrons and 89% of the atoms' spin on one Ru, it has 6 F at 2.22 to 2.35 Å, where Mg had 6 F at 1.99 Å. At a charge of +2, with two unpaired electrons and 80% of the atoms' spin on one Ru, it has 6 F at 1.88 to 1.94 Å, where Mg had 6 F at 1.99 Å.", "The defect's own relaxation in HSE06 gained 0.37 eV at +4, 1.00 eV at +3, 0.03 eV at +2, 0.06 eV at +1, 0.02 eV at 0, 0.02 eV at −1, 0.02 eV at −2, 0.02 eV at −3 and 0.02 eV at −4.", "At a charge of 0 the defect can capture a hole from the valence-band top, which frees 4.82 eV. Its luminescence isn't settled, since its levels aren't, so these numbers are only for information. The atoms then move, by 1.3 amu^½ Å in mass-weighted distance, and give 1.45 eV to phonons, so the emission peaks at 3.37 eV. Of that relaxation, 0.66 eV is the correction for the cell's size, mostly for the ions' polarisation beyond it. The motion and its forces are only those within the cell. By the forces that set off that motion, the phonons' mean energy is 67 meV, and so the Huang–Rhys factor is 22. That makes the band 0.73 eV wide at half its height in the cold, and 0.79 eV at 300 K. The two states' parabolas cross 2.0 eV up, which is the classical barrier to capture without light. Any error in HSE06's gap passes into these energies.", "At a charge of +4, +2, −3 and −4 at least one starting structure didn't settle, or moved atoms too far out for this cell, and is left out. Where Ru has a partly filled d or f shell, its levels are less sure, since its starting structures and spins come from semilocal functionals, and a hybrid too can misplace such a shell.", "These further numbers aren't settled. Another state at a charge of −3 isn't counted, since a rearrangement reached the far half of the cell before the hybrid's own relaxation. If it is counted, then by HSE06's own states, at +4, +3, +2, +1, 0, −1, −2, −3 and −4, the uncounted state at a charge of −3 misses being stable by 1.18 eV."], "on DD-RSH-CAM": ["The defect's levels aren't settled, since at a charge of +4 and +2 a run didn't finish or didn't settle, and at a charge of −3 a rearrangement reached the far half of the cell. Started from the same rearrangement, the perfect supercell gains nothing that matters in PBEsol, so the rearrangement is the defect's own, and reaches too far for this cell. The study goes on without counting those runs of the defect, so none of the numbers below is settled.", "Our DFT code then relaxed the perfect cell and 13 of the defect's structures in DD-RSH-CAM, on the same lattice. The perfect cell's atoms moved by up to 0.01 Å, which gained 0.03 eV, and the defect's structures were given the same moves beforehand. The valence-band top and the gap of 14.21 eV are DD-RSH-CAM's by our DFT code for the crystal's own cell, whose atoms were relaxed likewise, but on a k-mesh and with its symmetry kept. That widened the gap by 0.01 eV. DD-RSH-CAM's share of exact exchange falls from 100% at short range to 51% at long range, which is the inverse of the crystal's electronic permittivity, and is half way between at 0.3 Å.", "At each structure's end our DFT code searched for a lower electronic state, with the net spin free. The atoms were held in that search, so it can miss a state that is lower only once they have moved. At a charge of +3 the state that counts is that search's, with three unpaired electrons, and lies 1.01 eV below the state with one unpaired electron from which the search began, which is part of its gain on relaxing. At a charge of −2 the state that counts is that search's, with opposed moments and no net spin, and lies 0.04 eV below the state with no net spin from which the search began, which is part of its gain on relaxing.", "As the Fermi level rises through the gap, the defect's charge goes from +4 to +2, then +1, then 0, then −1, then −3, then −4. (+4/+2) lies 2.61 eV above the valence-band top and 11.61 eV below the conduction-band bottom. It takes more than one electron at once (negative U), and there the charge +3 lies 0.27 eV higher. (+2/+1) lies 5.00 eV above the valence-band top and 9.22 eV below the conduction-band bottom. (+1/0) lies 7.86 eV above the valence-band top and 6.35 eV below the conduction-band bottom. (0/−1) lies 10.94 eV above the valence-band top and 3.27 eV below the conduction-band bottom. (−1/−3) lies 13.90 eV above the valence-band top and 0.32 eV below the conduction-band bottom. It takes more than one electron at once (negative U), and there the charge −2 lies 0.61 eV higher. (−3/−4) lies 14.18 eV above the valence-band top and 0.04 eV below the conduction-band bottom.", "Counting from the valence-band top, the study from r²SCAN's energies, in HSE06's gap of 9.5 eV, has (+2/+1) at 2.23 eV; (+1/0) at 4.80 eV; (0/−1) at 8.10 eV. That puts (+2/+1) 7.24 eV, (+1/0) 4.67 eV and (0/−1) 1.36 eV below HSE06's conduction-band bottom.", "At a charge of 0, it has 6 F at 2.08 Å, where Mg had 6 F at 1.99 Å. At a charge of +1, with one unpaired electron and 90% of the atoms' spin on one Ru, it has 6 F at 1.98 Å, where Mg had 6 F at 1.99 Å. At a charge of −1, with three unpaired electrons and 91% of the atoms' spin on one Ru, it has 6 F at 2.24 to 2.35 Å, where Mg had 6 F at 1.99 Å. At a charge of +2, with two unpaired electrons and 85% of the atoms' spin on one Ru, it has 6 F at 1.86 to 1.91 Å, where Mg had 6 F at 1.99 Å. At a charge of −3, with three unpaired electrons and 88% of the atoms' spin on one Ru, it has 3 F at 2.26 to 2.30 Å and 2 Mg at 2.74 Å, where Mg had 6 F at 1.99 Å (of which 3 F are now 3.32 Å away), and lies 1.5 Å off the site, and one F atom has moved 1.3 Å away from the defect's site.", "The defect's own relaxation in DD-RSH-CAM gained 2.01 eV at +4, 1.87 eV at +3, 0.17 eV at +2, 0.12 eV at +1, 0.02 eV at 0, 0.02 eV at −1, 0.19 eV at −2, 0.24 eV at −3 and 0.17 eV at −4.", "At a charge of 0 the defect can capture a hole from the valence-band top, which frees 7.86 eV. Its luminescence isn't settled, since its levels aren't, so these numbers are only for information. The atoms then move, by 1.4 amu^½ Å in mass-weighted distance, and give 1.66 eV to phonons, so the emission peaks at 6.20 eV. Of that relaxation, 0.69 eV is the correction for the cell's size, mostly for the ions' polarisation beyond it. The motion and its forces are only those within the cell. By the forces that set off that motion, the phonons' mean energy is 67 meV, and so the Huang–Rhys factor is 25. That makes the band 0.78 eV wide at half its height in the cold, and 0.85 eV at 300 K. The two states' parabolas cross 5.8 eV up, which is the classical barrier to capture without light. Any error in DD-RSH-CAM's gap passes into these energies.", "At a charge of +4, +2, −3 and −4 at least one starting structure didn't settle, or moved atoms too far out for this cell, and is left out. Where Ru has a partly filled d or f shell, its levels are less sure, since its starting structures and spins come from semilocal functionals, and a hybrid too can misplace such a shell. That near the conduction-band bottom, and at so high a charge, (−3/−4) may not lie in the gap at all, given the error of the correction for the cell's size.", "These further numbers aren't settled. Another state at a charge of −3 isn't counted, since a rearrangement reached the far half of the cell before the hybrid's own relaxation. If it is counted, then by DD-RSH-CAM's own states, at +4, +3, +2, +1, 0, −1, −2, −3 and −4, (−1/−3) lies 0.45 eV below the conduction-band bottom.", "No charge more positive than +4 was calculated, though it may reach one, so a level may be missing, and the formation energy too high."]}, "run_times": ["HSE06 single point, with a search for lower states, in our DFT code, 2 runs (78 atoms): 225 to 624 s each on 8 vCPUs (AMD EPYC).", "HSE06 relaxation, with a search for lower states, in our DFT code, 15 runs (78 atoms): 119 to 2,359 s each on 8 vCPUs (AMD EPYC, Intel Xeon).", "HSE06 band edges of the host in our DFT code (6 atoms): 5 s on 16 vCPUs (AMD EPYC).", "HSE06 relaxation of the host's own cell in our DFT code (6 atoms): 10 s on 8 vCPUs (AMD EPYC).", "HSE06 band edges of the host in our DFT code (6 atoms): 11 s on 8 vCPUs (AMD EPYC).", "DD-RSH-CAM single point, with a search for lower states, in our DFT code, 2 runs (78 atoms): 546 to 2,190 s each on 8 vCPUs (AMD EPYC, Intel Xeon).", "DD-RSH-CAM relaxation, with a search for lower states, in our DFT code, 15 runs (78 atoms): 270 to 15,755 s each on 8 vCPUs (AMD EPYC, Intel Xeon).", "DD-RSH-CAM band edges of the host in our DFT code (6 atoms): 10 s on 16 vCPUs (AMD EPYC).", "DD-RSH-CAM relaxation of the host's own cell in our DFT code (6 atoms): 80 s on 8 vCPUs (Intel Xeon).", "DD-RSH-CAM band edges of the host in our DFT code (6 atoms): 14 s on 8 vCPUs (AMD EPYC)."]}